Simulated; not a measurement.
{"material": "amorphous Ti₆₆Hf₁₉Y₁₅ oxide", "nominal_atomic_percent": {"Hf": 6.5, "O": 65.81, "Ti": 22.56, "Y": 5.13}, "how_its_cells_were_made": "The learned potential PET-MAD-S 1.6 cooled 6 melts of about 100 atoms (starting temperature 3000 to 3400 K) at 67 to 75 K/ps, with its pressure corrected to DFT's, to 45% of their starting temperature, and then to 300 K in a few ps. VASP, in r²SCAN+rVV10 without spin, then relaxed each glass's atoms and volume at 0 K. Springs kept the hot anions from pairing. So fast a quench leaves more disorder than a real glass has, and the composition may really crystallise or unmix.", "cell": "Number 5 of 6. One cell's values scatter about the glass's.", "atoms_in_the_cell": {"Hf": 6, "O": 65, "Ti": 22, "Y": 6}, "structure": {"method": "A learned potential's quench, last relaxed in r²SCAN+rVV10 by our DFT code.", "cubic_cell_side_angstrom": 10.655, "positions_angstrom": {"Hf": [[0.44, 0.86, 4.04], [9.72, 4.44, 3.46], [7.85, 6.93, 4.88], [0.6, 7.76, 3.74], [8.66, 8.65, 0.76], [5.76, 1.37, 0.12]], "O": [[8.11, 4.31, 7.44], [5.59, 0.76, 2.08], [5.47, 5.14, 7.97], [10.29, 3.92, 9.56], [3.33, 4.49, 9.5], [4.5, 8.96, 1.14], [5.97, 0.24, 6.98], [4.42, 6.96, 10.33], [0.6, 5.75, 3.3], [7.62, 8.6, 9.56], [5.52, 8.31, 8.26], [10.38, 1.31, 8.57], [1.67, 8.32, 10.65], [3.88, 9.19, 6.36], [3.44, 0.78, 8.34], [9.23, 4.1, 1.47], [6.34, 4.95, 1.52], [4.7, 9.87, 3.84], [4.13, 6.95, 5.14], [5.49, 10.32, 9.8], [6.71, 7.93, 1.07], [10.21, 7.93, 8.25], [3.96, 6.24, 2.43], [0.97, 9.65, 4.52], [4.71, 4.0, 3.48], [8.03, 3.05, 3.82], [5.51, 2.68, 9.18], [0.16, 3.76, 6.98], [10.22, 8.54, 2.12], [8.3, 6.15, 2.88], [9.92, 10.14, 0.21], [2.04, 5.66, 0.82], [3.29, 3.06, 6.93], [1.38, 0.27, 2.27], [7.67, 9.92, 2.15], [9.22, 6.77, 0.24], [6.44, 5.36, 4.85], [7.54, 5.17, 9.89], [8.12, 2.53, 9.24], [6.11, 7.68, 3.53], [9.63, 1.29, 2.48], [2.1, 8.22, 2.39], [2.47, 4.4, 4.92], [8.43, 2.13, 6.44], [1.43, 1.38, 5.77], [2.94, 2.12, 2.95], [9.41, 0.24, 5.02], [1.68, 0.36, 10.54], [1.86, 2.63, 9.16], [8.45, 9.91, 7.22], [1.24, 7.47, 5.8], [5.91, 2.92, 5.68], [3.08, 5.75, 7.14], [8.05, 6.94, 7.09], [2.99, 7.77, 8.33], [1.32, 9.72, 8.02], [8.94, 5.13, 5.17], [7.57, 1.84, 1.01], [6.74, 8.57, 5.78], [3.88, 2.0, 0.32], [0.39, 3.05, 4.13], [9.49, 7.98, 4.76], [6.9, 0.7, 4.34], [1.27, 3.12, 1.05], [1.04, 6.01, 9.12]], "Ti": [[7.82, 0.49, 5.94], [2.36, 1.65, 1.28], [7.86, 1.12, 2.71], [1.23, 7.91, 8.94], [2.88, 7.47, 6.44], [4.04, 5.98, 8.71], [0.82, 9.58, 1.13], [5.1, 8.53, 4.99], [7.54, 3.71, 5.45], [1.51, 0.7, 8.78], [6.9, 3.97, 8.77], [3.04, 7.21, 1.18], [5.6, 5.53, 3.0], [8.12, 5.5, 1.13], [4.71, 10.11, 7.83], [7.38, 8.47, 7.71], [5.81, 9.32, 2.36], [1.42, 4.43, 10.05], [1.48, 3.2, 5.87], [5.66, 8.4, 10.26], [9.5, 2.78, 7.91], [3.64, 2.72, 8.64]], "Y": [[9.41, 5.93, 8.69], [4.47, 4.67, 5.81], [4.85, 1.63, 4.0], [2.46, 4.42, 2.78], [10.45, 9.3, 6.4], [9.65, 2.12, 0.26]]}}, "density": {"method": "The volume that VASP's r²SCAN+rVV10 gave after the learned potential's quench.", "known_error": "It was 4% from the measured density (root mean square) in 45 oxide glasses and dense films.", "g_per_cm3": 5.08}, "thermal_conductivity": {"method": "Calculated by the harmonic theory of Allen and Feldman, in r²SCAN+rVV10 without spin, by our plane-wave PAW DFT code. That relaxed the cell's atoms again at its volume, to 0.003 eV/Å, and found its force constants by perturbation theory, at 500 eV and Γ. They were interpolated to 4×4×4 wavevectors, with the long-ranged forces of the Born charges. A mode's diffusivity sums its couplings to the others by the heat flux, and we gave that sum's delta function a Gaussian's standard deviation of 1.2 meV, which is four spacings of the lower half of the modes. The modes have Bose–Einstein statistics, and the structure is frozen at every temperature. Anharmonicity, the long free paths of sound waves, any electrons' heat and a film's interfaces are left out.", "known_error": "It usually reads low, and it failed its check on films. For about 55 bulk oxide glasses at room temperature, it gave a median 0.8 of the measured value, and 0.65 to 1.1 for eight in ten. About a quarter of those were measured as diffusivities, which we multiplied by our own heat capacities. For 19 oxide and nitride films the median was 0.8 too, but that range was 0.5 to 1.6, and it predicted the changes between one laboratory's films no better than assuming none. In–Zn and In–Ga–Zn oxides read 0.45 to 0.75, and no oxide of Hf or Zr could be checked. Other temperatures are nearly unchecked, and the cold values can be much lower still, as Si₃N₄'s was at 100 K.", "at_300_k_w_per_m_k": 0.945, "along_x_y_and_z_at_300_k_w_per_m_k": [0.955, 0.897, 0.982], "by_temperature_w_per_m_k": {"100 K": 0.431, "150 K": 0.624, "200 K": 0.767, "250 K": 0.87, "300 K": 0.945, "400 K": 1.04, "500 K": 1.09, "600 K": 1.12}}, "dielectric_response": {"method": "Perturbation theory in r²SCAN+rVV10 by our DFT code, on a shifted 2×2×2 mesh, with the ions' part from the harmonic modes at Γ. One soft mode can dominate that part in a cell.", "known_error": "These weren't themselves checked against measurements. In 356 oxide cells both constants were a median 2% above those of a method in VASP, whose static constant erred by about 25% against measured oxides. That one was 1.6 to 1.8 times too high for five of nine films with much La or Zr, and only 0.4 to 0.6 of the four highest measured constants, those of Nb₂O₅, SrTa₂O₆, LaLuO₃ and a bismuth borate.", "electronic_dielectric_constant": 4.77, "static_dielectric_constant": 22.4, "mean_born_charges_e": {"Hf": 5.23, "O": -2.5, "Ti": 4.85, "Y": 4.03}}, "run_times": ["r²SCAN+rVV10 relaxation, perturbation theory with a field and Allen–Feldman sums in our DFT code (99 atoms): 680 s on 16 vCPUs (AMD EPYC)."]}